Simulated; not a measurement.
{"formula": "Mg3Cd", "space_group": "P6_3/mmc", "property": "relaxed structure and ground state", "method": {"name": "LAK", "program": "VASP 6.6.1", "in_general": "The crystal is relaxed with density functional theory in VASP, a plane-wave PAW code, using LAK, a meta-GGA functional, with spin. DFT starts from a learned potential's guess (PET-MAD or PET-OMat) where that lies near the starting structure, and from the starting structure too where the guess goes far. A few collinear magnetic orders are tried wherever a moment survives, and the relaxation keeps the starting symmetry unless such an order lowers it. All this is at 0 K, for perfectly ordered crystals, without zero-point energy, spin–orbit coupling, a Hubbard U or long-range dispersion forces. VASP gives the energies, forces and stresses, and our own optimiser moves the atoms and the cell, with the stress corrected for the finite cutoff."}, "structure": {"cell": {"a": 6.303, "c": 5.1}, "sites": [["Mg", "6h", 0.833, 0.666, 0.25], ["Cd", "2c", "1/3", "2/3", 0.25]], "relaxed_in": "LAK", "starting_structure": "a calculated one from the Materials Project", "before_relaxation": {"space_group": "P6_3/mmc", "cell": {"a": 6.3, "c": 4.947}, "sites": [["Mg", "6h", 0.8325, 0.665, 0.25], ["Cd", "2c", "1/3", "2/3", 0.25]]}}, "values": {"volume_Å3_per_atom": 21.93, "density_g_per_cm3": 3.51, "formation_energy_eV_per_atom": -0.039, "band_gap_eV": 0.0, "magnetic_order": "none"}, "notes_on_the_results": {"notes": ["Relaxed Mg₃Cd: space group P6_3/mmc, 8 atoms in the primitive cell, 21.93 Å³ per atom, 3.51 g/cm³", "Neighbours: Mg has 4 Cd (2 at 3.13 and 2 at 3.15 Å) and 8 Mg (4 at 3.13, 2 at 3.15 and 2 at 3.16 Å) [anticuboctahedron]. Cd has 12 Mg (6 at 3.13 and 6 at 3.15 Å) [anticuboctahedron].", "Formation energy: −0.039 eV per atom, from hcp Mg (space group P6_3/mmc) and hcp Cd (space group P6_3/mmc).", "Magnetism: no moments survive from a start with parallel spins.", "Band gap (LAK): none, so it is a metal. Its electrons could fill whole bands, but these overlap the next by at least 1.89 eV. The density of states at the Fermi level, averaged over about 0.1 eV, is 0.28 per eV per atom."]}, "run_times": {"this_calculation": ["VASP, LAK single point, 2 runs (8 atoms): 94 s (36 k-points, spin-polarised, light settings) and 2.9 min (392 k-points) on 4 vCPUs.", "The learned potential PET-OMat, finite-difference Hessian to precondition DFT's relaxation, 2 runs (8 atoms): 9 to 10 s each on 4 vCPUs (AMD EPYC).", "VASP, LAK relaxation, 2 runs (8 atoms, 4 steps): 3.5 min (150 k-points) and 3.7 min (392 k-points) on 16 vCPUs (AMD EPYC).", "VASP, LAK single point with band energies (8 atoms, 392 k-points, bands at 92 k-points): 2.7 min on 16 vCPUs (AMD EPYC).", "Together these used 3.0 vCPU-hours."]}}